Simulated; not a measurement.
{"formula": "CsRbGd2Te4", "space_group": "P-6m2", "property": "electric field gradients and quadrupole couplings", "method": {"name": "r²SCAN+rVV10", "program": "dft", "known_error": "In our tests on 74 crystals, none a known magnet or with a U, 83 quadrupole couplings lay typically 10% from the measured ones, but small ones can be far off, and in four salts with nearly degenerate d orbitals Fe's Mössbauer splittings were mostly 1.6 to 3 times too large."}, "notes": ["The gradients are for atoms at rest. Vzz is the tensor's principal value of largest size. A coupling is the size of eQVzz/h, for the isotope's tabulated quadrupole moment Q (Stone, IAEA, INDC(NDS)-0833, 2021). A site's number counts its element's sites in the structure's order.", "Spin–orbit coupling is left out, which can move the gradients at and beside Gd and Te. In our tests it moved some heavy elements' by next to nothing, and Bi's in Bi₂Se₃ by over half.", "The gradient at Gd is less sure than the known error says: in our tests on three metals, Gd's was 0.4 to 1.6 times the measured one.", "The gradients are those of the magnetic state, whose order, uneven filling of the orbitals or slight distortion can give a site a gradient or an asymmetry that the structure's symmetry forbids. Where it makes a site's atoms differ, the largest is given. An NQR line leaves out the hyperfine field of that order, which would split it.", "The remaining notes are on the crystal's structure and ground state.", "The gap in r²SCAN+rVV10 is typically 20 to 30% too narrow, by our tests.", "With spin–orbit coupling a gap in r²SCAN+rVV10 is usually too narrow, so it needn't be nearer the real one than the gap without.", "r²SCAN+rVV10 can choose the wrong magnetic order, or give one to a crystal that really has none."], "values": {"sites": {"Cs": {"Vzz_1e21_V_per_m2": -10.8, "asymmetry": 0.0, "isotope": "133Cs", "quadrupole_coupling_size_MHz": 0.892, "highest_NQR_line_MHz": 0.191}, "Rb": {"Vzz_1e21_V_per_m2": -3.81, "asymmetry": 0.0, "Vzz_axis": "along c", "isotope": "87Rb", "quadrupole_coupling_size_MHz": 12.3, "highest_NQR_line_MHz": 6.14}, "Gd": {"Vzz_1e21_V_per_m2": 0.91, "asymmetry": 0.13, "isotope": "155Gd", "quadrupole_coupling_size_MHz": 27.8, "highest_NQR_line_MHz": 14.0}, "Te1": {"Vzz_1e21_V_per_m2": -0.5, "asymmetry": 0.04}, "Te2": {"Vzz_1e21_V_per_m2": -0.38, "asymmetry": 0.05}}}, "structure": {"cell": {"a": 4.526, "c": 17.317}, "sites": [["Cs", "1a", 0, 0, 0], ["Rb", "1d", "1/3", "2/3", 0.5], ["Gd", "2i", "2/3", "1/3", 0.256], ["Te", "2g", 0, 0, 0.355], ["Te", "2h", "1/3", "2/3", 0.157]], "relaxed_in": "r²SCAN+rVV10", "starting_structure": "a calculated one from the Open Quantum Materials Database"}, "ground_state": {"method": "r²SCAN+rVV10", "program": "dft", "energy_above_hull_meV_per_atom": 1, "magnetic_order": "antiferromagnetic"}, "run_times": {"this_property": ["r²SCAN+rVV10 single point with electric field gradients (16 atoms, 96 k-points, spin-polarised): 88 s on 16 vCPUs (Intel Xeon)."]}}